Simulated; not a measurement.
{"formula": "TiSnS4", "space_group": "P2/m", "property": "Bader charges", "method": {"name": "r²SCAN+rVV10, with Bader's analysis of the density", "program": "our DFT code", "known_error": "In our tests on over 100 crystals, our DFT code's and VASP's mean charges of an element differed by 0.01 e in the median, and by about 0.3 e at most, in perchlorates, where our DFT code's match a calculation with all the electrons."}, "notes": ["Sites are numbered by element in the order of the structure's list, and are given only where an element's atoms differ by 0.05 e or more.", "A Bader charge is not an oxidation state: in a salt it's usually smaller, and in an alloy it also counts how the atoms share the space.", "Our own script averages the atoms' charges, and gives any maximum of the density on a bond between two like atoms of a non-metal or metalloid to those atoms.", "Electrons between the atoms, as in an electride, count as an atom's unless the density has a maximum there.", "The values leave out spin–orbit coupling."], "caution": "The crystal's structure or ground state is in some doubt; see the notes after the results.", "structure": {"cell": {"a": 6.24, "b": 3.535, "c": 5.831, "beta": 91.04}, "sites": [["Ti", "1a", 0, 0, 0], ["Sn", "1e", 0.5, 0.5, 0], ["S", "2m", 0.3207, 0, 0.7532], ["S", "2n", 0.1543, 0.5, 0.2406]], "relaxed_in": "r²SCAN+rVV10", "starting_structure": "a calculated one from the Alexandria database"}, "values": {"mean_charges_e": {"Ti": 1.9, "Sn": 1.7, "S": -0.9}, "charges_of_unlike_sites_e": {"S1": -0.86, "S2": -0.94}, "mean_basin_volumes_Å3": {"Ti": 8.9, "Sn": 14.1, "S": 26.4}}, "ground_state": {"method": "r²SCAN+rVV10", "program": "our DFT code", "energy_above_hull_meV_per_atom": 73, "magnetic_order": "none"}, "notes_on_the_results": {"notes": ["The remaining notes are on the crystal's structure and ground state.", "The ground state's bands, in r²SCAN+rVV10, touch or overlap only slightly, and that functional can close a real gap."]}, "run_times": {"this_property": ["Our DFT code, r²SCAN+rVV10 single point with Bader charges (6 atoms, 672 k-points): 10 s on 16 vCPUs (AMD EPYC)."]}}